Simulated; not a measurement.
{"formula": "BaNi2(PO4)2", "space_group": "R-3", "property": "vacancy", "of": {"defect": "P vacancy", "charge": 0}, "method": {"name": "r²SCAN+U (U = 2.4 eV on Ni) supercell, relaxed in a fixed cell", "program": "dft", "known_error": ""}, "notes": ["It is in an antiferromagnetic supercell of 91 atoms that repeats every 10.7 Å.", "No start put an electron or a hole on a chosen atom, so a lower state in which one is trapped may have been missed.", "In the compound the chemical potential of P is at most its element's, and wherever it is lower, the vacancy costs less by as much.", "Only the neutral defect was calculated, though in a crystal with a gap a charged one may cost less.", "The remaining notes are on the crystal's structure and ground state.", "In our tests on oxides of divalent Mn or Ni, the gap in r²SCAN with a U was mostly too narrow, by up to 1.8 eV.", "r²SCAN+U can choose the wrong magnetic order, or give one to a crystal that really has none."], "structure": {"cell": {"a": 4.809, "c": 23.379}, "sites": [["Ba", "3a", 0, 0, 0], ["Ni", "6c", 0, 0, 0.1688], ["P", "6c", 0, 0, 0.4268], ["O", "6c", 0, 0, 0.362], ["O", "18f", 0.0088, 0.3111, 0.5517]], "relaxed_in": "r²SCAN+U (U = 2.4 eV on Ni)", "starting_structure": "a measured one from the Crystallography Open Database"}, "values": {"formation_energy_with_its_atom_put_in_its_element_eV": 12.34, "the_same_with_no_atom_moved_eV": 15.96, "element_as": "black P (space group Cmce; measured enthalpies usually start from red P or else from white P, which lies higher)", "change_of_net_moment_muB": 1.0}, "ground_state": {"method": "r²SCAN+U", "program": "dft", "energy_above_hull_meV_per_atom": 0, "magnetic_order": "antiferromagnetic"}, "notes_on_the_results": {"notes": ["Relaxing moves the nearest atoms: 4 O by between 1.27 Å inwards and 0.43 Å outwards. The distances that shorten by 0.4 Å or more, to under 3.6 Å, are 2 O–O from 2.50 to 1.46 Å, 3 Ni–O from 4.24 to 3.09 Å, 1 Ni–O from 4.29 to 3.16 Å, 2 Ni–O from 4.26 to 3.42 Å, 1 O–P from 4.94 to 3.27 Å, 3 O–O from 4.67 to 3.14 Å and 2 more, which may include new bonds.", "The crystal's gap in r²SCAN+U is 4.33 eV, and the vacancy leaves 4.0 electrons in it, about 0.8 eV above the valence band (from 0.4 to 1.0 eV in this cell), and 1.0 empty states in it, about 2.6 eV above the valence band, and 1.0 empty states in it, about 4.0 eV above the valence band. Further empty levels lie down to about 0.3 eV under the conduction band.", "A learned potential (PET-OMat) gave DFT its first guess. It also pushed the atoms around this vacancy to look for other minima, and the lowest that it reached in that way led DFT to the form that counts. Such a search can miss a still lower one. Five further starting structures for DFT had a new bond or two between the vacancy's anions, or one anion moved into the empty site. Those gave no clearly lower form. Also relaxed: the same site from a starting structure with bonded anions, 0.37 eV higher (its largest move is O's 1.33 Å, its shortest new contact is O–O at 1.31 Å and its highest filled level lies about 0.8 eV above the valence band); the same site from its first guess, 0.58 eV higher (its largest move is O's 1.71 Å, its shortest new contact is O–O at 1.67 Å and its highest filled level lies about 0.6 eV above the valence band); the same site from a starting structure with an anion in the empty site, 0.64 eV higher (its largest move is O's 1.47 Å, its shortest new contact is O–O at 1.36 Å and its highest filled level lies about 1.5 eV above the valence band); the same site from a starting structure with bonded anions, 0.92 eV higher; the same site from a starting structure with bonded anions, 1.43 eV higher; the same site from the undistorted crystal, 2.64 eV higher."]}, "run_times": {"this_property": ["The learned potential PET-OMat, relaxations of a supercell with a vacancy (90 atoms, 1 defect position): 2.2 min on 16 vCPUs (Intel Xeon).", "r²SCAN+U relaxation in a fixed cell, 9 runs (9 k-points, spin-polarised): from 52 s (90 atoms, 8 steps) to 7.6 min (90 atoms, 17 steps) on 16 vCPUs, summing to 28 min.", "r²SCAN+U single point, 2 runs (13 atoms, spin-polarised): 9 s (63 k-points) and 38 s (189 k-points) on 4 vCPUs.", "r²SCAN+U single point, 2 runs (90 atoms, spin-polarised): 96 s (9 k-points) and 2.2 min (3×3×3 k-mesh) on 16 vCPUs.", "Together these used 9.1 vCPU-hours.", "Its runs, timed or not, include those on the perfect crystal, but not any shared ones behind its element's energy."]}}